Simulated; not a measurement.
{"formula": "Ag10Si3S11", "space_group": "P-1", "property": "point defect", "of": {"defect": "N on S's site", "site": ["S", "2i", 0.4819, 0.3963, 0.4295]}, "method": {"name": "r²SCAN supercell at one k-point, searched from several starting structures in PBEsol, corrected for its size, and set against HSE06's band edges", "program": "VASP 6.6.1, with our DFT code for the band edges and the permittivity, and pydefect 0.10.1 for the correction", "known_error": "Twenty-four acceptors' levels were 0.26 eV from measured ones on average, and mostly too deep; formation energies were 0.5 eV off for Schottky and Frenkel pairs, nearly all in halides, and a like calculation of neutral oxygen vacancies was 0.8 eV off."}, "notes": ["N₂ is taken as no richer than at 1000 K and 1 bar, and all else is at 0 K.", "The remaining notes are on the crystal's structure and ground state.", "r²SCAN puts Cu's and Ag's filled d levels too high, so such a compound's gap is typically 0.6 to 1.1 eV too narrow, and can close."], "caution": "Some of these results are doubtful; see the notes after them.", "structure": {"cell": {"a": 6.433, "b": 12.389, "c": 13.569, "alpha": 68.7, "beta": 80.06, "gamma": 79.15}, "sites": [["Ag", "2i", 0.0087, 0.2668, 0.3129], ["Ag", "2i", 0.0588, 0.687, 0.4706], ["Ag", "2i", 0.1143, 0.9625, 0.6534], ["Ag", "2i", 0.2051, 0.5852, 0.0357], ["Ag", "2i", 0.2349, 0.4007, 0.8316], ["Ag", "2i", 0.2864, 0.8375, 0.1225], ["Ag", "2i", 0.2851, 0.3615, 0.6297], ["Ag", "2i", 0.3278, 0.0234, 0.9009], ["Ag", "2i", 0.3916, 0.9674, 0.2989], ["Ag", "2i", 0.3367, 0.7308, 0.8108], ["Si", "2i", 0.1938, 0.1793, 0.0639], ["Si", "2i", 0.3024, 0.5137, 0.3021], ["Si", "2i", 0.4845, 0.2094, 0.4604], ["S", "2i", 0.0168, 0.5258, 0.6647], ["S", "2i", 0.0312, 0.3285, 0.1049], ["S", "2i", 0.1053, 0.0175, 0.1782], ["S", "2i", 0.1111, 0.2021, 0.911], ["S", "2i", 0.1945, 0.8639, 0.5141], ["S", "2i", 0.285, 0.1564, 0.609], ["S", "2i", 0.3232, 0.6796, 0.3084], ["S", "2i", 0.3954, 0.1718, 0.3365], ["S", "2i", 0.4704, 0.4962, 0.1577], ["S", "2i", 0.4705, 0.8186, 0.9456], ["S", "2i", 0.4819, 0.3963, 0.4295]], "relaxed_in": "r²SCAN", "starting_structure": "a calculated one from the Materials Project"}, "values": {"host_band_gap_eV": 2.01, "stable_charges": [0, -1], "transition_levels": [{"charges": "0/-1", "above_valence_band_eV": 0.06, "below_conduction_band_eV": 1.95, "kind": "probably a shallow acceptor"}], "formation_energy_with_fermi_level_at_valence_band_top_eV": {"0": 2.2, "-1": 2.25}, "formation_energy_with_fermi_level_in_mid_gap_eV": 1.25, "growth_for_these_energies": {"favours_the_defect": "most", "chemical_potentials_from_elements_at_0_K_eV": {"N": -1.03, "S": -0.35}, "in_equilibrium_with": ["N₂ gas at 1000 K and 1 bar", "solid Ag₈SiS₆ from the Materials Project", "solid Si₃N₄ from the Materials Project"]}, "unpaired_electrons": {"0": 1, "-1": 0}}, "ground_state": {"method": "r²SCAN", "program": "our DFT code", "energy_above_hull_meV_per_atom": 0, "magnetic_order": "none"}, "notes_on_the_results": {"notes": ["Charges from +1 to −1 were calculated, in a supercell of 96 atoms whose images lie 12.8 Å apart. There, at one mean-value k-point, away from Γ, VASP relaxed ten defect structures with PBEsol, and then, with r²SCAN, the best at each charge that the defect held. A relaxation stops, often at its first step in the second functional, once it is predicted to gain under 4 meV more in the first or 8 meV in the second, and that gain is counted. One that runs out of steps may have up to 50 meV left. The size correction (after Kumagai and Oba) uses a static permittivity of 11.3 to 14.7 by axis. Of three sites it is on the one that is lowest at a charge of −1, by 1.29 and 1.44 eV in PBEsol. Its other charges were started only there, and on another site its levels may differ. Of the eleven sites that S has, only three were calculated.", "Aligned by the mean electrostatic potential, HSE06's valence-band top lies 0.48 eV below r²SCAN's, and its conduction-band bottom 0.15 eV above r²SCAN's, whose gap is 1.38 eV with the supercell's settings. Unless it is said below, a deep level stays put while those edges move, so its depth changes by that edge's shift.", "At a charge of 0 the hole has a wide orbital made of the band's own states, so that hole's energy is counted from the valence-band top, and moves with it from r²SCAN to HSE06.", "At a charge of −1, it has 2 Si at 1.68 Å and 1 Ag at 2.37 Å, where S had 2 Si at 2.16 to 2.19 Å and 1 Ag at 2.71 Å, and lies 0.5 Å off the site. At a charge of 0, with one unpaired electron, it has 2 Si at 1.68 Å and 1 Ag at 2.36 Å, where S had 2 Si at 2.16 to 2.19 Å and 1 Ag at 2.71 Å, and lies 0.5 Å off the site.", "The level (0/−1) is probably shallow, since nearly all of its depth is the correction for the cell's size. Only the nearest neighbours are listed, so longer bonds may be left out.", "The remaining notes are on the crystal's structure and ground state.", "The crystal's relaxation moved far from the starting structure."]}, "run_times": {"this_property": ["Our DFT code, r²SCAN single point (48 atoms, 12 k-points): 7 s on 16 vCPUs (AMD EPYC).", "Our DFT code, HSE06 single point with band energies (48 atoms, 6 k-points, bands at 1 k-point): 4.8 min on 32 vCPUs (Intel Xeon).", "Our DFT code, r²SCAN single point with band energies (48 atoms, 30 k-points, bands at 4 k-points): 61 s on 16 vCPUs (Intel Xeon).", "Our DFT code, r²SCAN DFPT Γ-point phonons, permittivity and Born charges with their ground state (48 atoms, 24 k-points, further k-points of its own for the field's response): 38 min on 16 vCPUs (Intel Xeon).", "Our DFT code, r²SCAN DFPT Γ-point phonons with their ground state (48 atoms, 72 k-points): 70 min on 16 vCPUs (Intel Xeon).", "pydefect, finite-size charge corrections, 13 runs: 2 to 3 s each on 4 vCPUs (Intel Xeon), summing to 29 s.", "Its runs, timed or not, include those on the perfect crystal, and any on an element, but not those behind its hull of competing phases."]}}